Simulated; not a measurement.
{"formula": "Rb2K2V2O7", "space_group": "C2/m", "property": "band gap", "method": {"name": "HSE06, without phonons or spin–orbit coupling, but for the values that name the coupling", "program": "dft"}, "notes": ["Coordinates of k are in the reciprocal axes of the conventional cell."], "caution": "The crystal's structure or ground state is in some doubt; see the notes after the results.", "structure": {"cell": {"a": 10.665, "b": 6.38, "c": 7.284, "beta": 103.08}, "sites": [["Rb", "2a", 0, 0, 0], ["Rb", "2c", 0, 0, 0.5], ["K", "4i", 0.318, 0, 0.3028], ["V", "4i", 0.3629, 0, 0.8004], ["O", "2b", 0, 0.5, 0], ["O", "4i", 0.2224, 0, 0.868], ["O", "8j", 0.125, 0.2843, 0.3275]], "relaxed_in": "r²SCAN", "starting_structure": "a calculated one from the Open Quantum Materials Database"}, "values": {"band_gap_eV": 5.07, "gap_type": "indirect, but nearly direct", "valence_top_at": "Γ", "conduction_bottom_at": "zone-boundary point k = (1, 0, 0)", "least_direct_gap_eV": 5.09, "least_direct_gap_at": "Γ", "band_gap_with_spin_orbit_eV": 5.07}, "ground_state": {"method": "r²SCAN", "program": "dft", "energy_above_hull_meV_per_atom": 28, "band_gap_eV": 3.87, "magnetic_order": "none"}, "notes_on_the_results": {"notes": ["Spin–orbit coupling doesn't change the gap in r²SCAN on this structure, and so is taken not to change HSE06's.", "The remaining notes are on the crystal's structure and ground state.", "The crystal lies 28 meV per atom above another structure of this formula, one from OQMD in space group C2/m too but with its atoms arranged differently."], "on_the_method": {"known_error": "In our tests on 35 oxides of early transition metals to which it gave over 4 eV, HSE06's gap was always wider than the measured one, mostly an edge of absorption, by 1.0 eV on average."}}, "run_times": {"this_property": ["HSE06 single point with band energies (13 atoms, 3×3×3 k-mesh, bands at 5 k-points): 14 s on 16 vCPUs (Intel Xeon).", "r²SCAN+SOC single point with band energies (13 atoms, 48 k-points, with a search for the band edges over many further k-points): 9 s on 16 vCPUs (Intel Xeon).", "Together these used 6.1 vCPU-minutes.", "Of these, the runs added for a study of the band edges with spin–orbit coupling (methods run: r²SCAN+SOC) used 2.4 vCPU-minutes.", "A calculation may also rest on runs that weren't added for it."]}}